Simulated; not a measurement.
{"property": "charge levels of a point defect", "host": "β-Si₃N₄", "formula": "Si3N4", "space_group": "P6_3/m", "defect": "Zr on a site of Si", "symbol": "Zr_Si", "method": "The defects' values and the gaps are calculated by DFT, and not measured. The main ones are the hybrid HSE06's, with PBE0's and r²SCAN's beside them where those were obtained. The program is the DFT code, a plane-wave PAW code, at 420 eV, with one mean-value k-point in each supercell. In every functional the cell is held at r²SCAN's lattice, and the host's sites and the distances between them are r²SCAN's. At each charge r²SCAN relaxed many starts in the small cell (sites, bonds made or broken, spins and random moves), and the best of those in the main cell. HSE06 then relaxed the best few at the charges that might be stable, with further starts where a carrier might settle on one atom. PBE0, whose gap is wider, relaxed HSE06's lowest states again. Charged cells have Kumagai and Oba's correction (Phys. Rev. B 89, 195205), by our own code, with the static permittivity. Band edges are the perfect crystal's in the same functional, a hybrid's from a coarse mesh plus r²SCAN's change to a fine one, and they aren't shifted to the measured gap. As a check of the size, r²SCAN's lowest structures were relaxed again in the large cell. There is no spin–orbit coupling, dispersion term or vibrational energy. Each run's spin is collinear and fixed. Open shells with no net spin were tried only on dangling bonds in a covalent crystal, or where some moments had turned over by themselves. Holes on separate anions were mostly tried only with parallel spins, so their net spin is undecided.", "known_error": "Against 60 measured levels of pairs, most of them in Si and none a deep one in an oxide, this method's HSE06 missed by 0.09 eV on average and by at most 0.42, so close levels or spins may be in the wrong order, and 14 of the 60 came out metastable or at or beyond a band's edge. Against 18 measured binding energies HSE06 missed by 0.21 eV on average and by at most 0.74, nearly always binding too strongly. Other functionals' values weren't checked against measurements. Levels in wide-gap oxides and nitrides are probably less sure, since they move with the share of exact exchange. The large cell moved about 95% of r²SCAN's levels and bindings by 0.09 eV or less, though it tends to move a layered host's further. Searching 61 defects again, with three times the random moves, found a lower state in HSE06 for 5 of them, by 0.2 to 0.5 eV, and at 7 of 183 stable charges.", "definitions": "Each charge has the lowest sites, shape and spin that were found for it, so a level may join states on unlike sites. Levels are thermodynamic. Stable charges, structures and unlabelled values are HSE06's. A level at or just beyond an edge is of a localised state, and may lie inside the real gap, above all where HSE06's is too narrow. Another functional's values are for the same charges, from its own valence band, and may lie outside its own gap. They're left out where no such state was obtained in it, or its lowest isn't counted. A state isn't counted if a carrier has over 30% of its weight spread on the far half of the atoms, so shallow, hydrogen-like levels are missing, and such a donor or acceptor shows as charged across the gap. Nor is one in which the host breaks down at an extreme charge, by joining its anions with more holes than the parts bring or by further atoms leaving their sites, though most that have a milder charge's shape do count, as do most pairs with v_O at +2. Such states weren't searched in full. A state's energy is its cell's less the perfect cell's, with its electrons exchanged at the valence band's top and no reservoir for its atoms. Its nearest atoms are in Å from its middle. An atom's moment is the spin in its share of the cell, which can be a neighbour's dangling bond's. A small v is a vacancy.", "notes_with_values_in_HSE06_unless_they_name_another_method": ["Some of these results are doubtful; see the notes after them."], "band_gap_eV": {"HSE06": 5.78, "PBE0": 6.54, "r2SCAN": 4.99}, "stable_charges_in_HSE06": [0, -1, -2], "charge_transition_levels": [{"transition": "(0/-1)", "above_valence_band_eV": {"HSE06": 4.48, "PBE0": 4.87, "r2SCAN": 3.85, "r2SCAN_in_the_large_cell": 3.87}, "below_conduction_band_in_HSE06_eV": 1.29}, {"transition": "(-1/-2)", "above_valence_band_eV": {"HSE06": 5.14, "PBE0": 5.53, "r2SCAN": 4.52, "r2SCAN_in_the_large_cell": 4.52}, "below_conduction_band_in_HSE06_eV": 0.64}], "states": [{"method": "HSE06", "charge": 1, "stable_for_fermi_levels_eV": null, "net_spin_μB": 1, "structure": "One Zr lies on a 4-fold site of Si, with 5 N at 1.97 to 2.84 Å. Its largest moments, in μB, are 0.59 on N.", "energy_eV": {"HSE06": -3548.793}, "of_which_Kumagai_Oba_correction_eV": 0.336}, {"method": "HSE06", "charge": 0, "stable_for_fermi_levels_eV": [0.0, 4.48], "net_spin_μB": 0, "structure": "One Zr lies on a 4-fold site of Si, with 5 N at 1.99 to 2.83 Å.", "energy_eV": {"HSE06": -3548.932}, "of_which_Kumagai_Oba_correction_eV": 0, "nearest_atoms": ["Zr 0.00 0.00 0.00", "N -0.11 0.99 -1.73", "N -0.11 0.99 1.73", "N 1.48 -1.34 0.00", "N -1.61 -1.20 0.00"]}, {"method": "HSE06", "charge": -1, "stable_for_fermi_levels_eV": [4.48, 5.14], "net_spin_μB": 1, "structure": "One Zr lies 0.32 Å from a 4-fold site of Si, with 5 N at 2.02 to 2.69 Å. Its largest moments, in μB, are 0.48 on Zr.", "energy_eV": {"HSE06": -3544.451}, "of_which_Kumagai_Oba_correction_eV": 0.078, "nearest_atoms": ["Zr 0.00 0.00 0.00", "N 0.64 0.62 -1.81", "N 0.64 0.62 1.81", "N -0.56 -1.96 0.01", "N -1.95 0.83 0.00"]}, {"method": "HSE06", "charge": -2, "stable_for_fermi_levels_eV": [5.14, 5.78], "net_spin_μB": 0, "structure": "One Zr lies 0.35 Å from a 4-fold site of Si, with 5 N at 2.02 to 2.71 Å.", "energy_eV": {"HSE06": -3539.313}, "of_which_Kumagai_Oba_correction_eV": 0.557, "nearest_atoms": ["Zr 0.00 0.00 0.00", "N 0.53 0.64 -1.84", "N 0.53 0.63 1.84", "N -0.58 -1.98 0.01", "N -1.98 0.81 0.00"], "next_state_found": {"method": "HSE06", "higher_by_eV": {"HSE06": 0.7}, "net_spin_μB": 0, "structure": "One Zr lies 0.51 Å from a 4-fold site of Si, with 5 N at 2.00 to 2.36 Å. Of the host's other atoms, these have drawn together: Si–Si from 3.05 to 2.38 Å and Si–Si from 3.05 to 2.38 Å. Of the host's other atoms, these have drawn apart: Si–N from 1.73 to 2.66 Å."}}, {"method": "HSE06", "charge": -3, "stable_for_fermi_levels_eV": null, "net_spin_μB": 1, "structure": "One Zr lies 0.46 Å from a 4-fold site of Si, with 5 N at 2.03 to 2.50 Å. Of the host's other atoms, these have drawn together: Si–Si from 3.05 to 2.42 Å and Si–Si from 3.05 to 2.42 Å. Its largest moments, in μB, are 0.50 on Zr.", "energy_eV": {"HSE06": -3533.309}, "of_which_Kumagai_Oba_correction_eV": 1.396}, {"method": "HSE06", "charge": -4, "stable_for_fermi_levels_eV": null, "net_spin_μB": 0, "structure": "One Zr lies 0.47 Å from a 4-fold site of Si, with 5 N at 2.07 to 2.74 Å and 2 Si at 2.61 to 2.62 Å. Of the host's other atoms, these have drawn together: Si–Si from 3.00 to 2.39 Å. Of the host's other atoms, these have drawn apart: Si–N from 1.73 to 2.65 Å.", "energy_eV": {"HSE06": -3527.622}, "of_which_Kumagai_Oba_correction_eV": 2.658}], "search": {"charges_tried": [-6, -5, -4, -3, -2, -1, 0, 1, 2], "r2SCAN_relaxations_in_the_small_cell": 450, "r2SCAN_relaxations_in_the_main_cell": 41, "HSE06_relaxations": 16}, "host_crystal": {"lattice": "relaxed in r²SCAN", "primitive_cell_Å": ["0.0000 0.0000 -2.9056", "3.8027 -6.5865 0.0000", "-7.6055 0.0000 0.0000"], "atoms_Å": ["Si -4.0126 -3.9121 -2.1792", "Si 0.2099 -2.6744 -0.7264", "Si 1.3817 -5.4311 -0.7264", "Si -5.1844 -1.1554 -2.1792", "Si -2.2112 -1.5190 -2.1792", "Si -1.5916 -5.0676 -0.7264", "N -3.8027 -2.1955 -2.1792", "N 0.0000 -4.3910 -0.7264", "N -2.4278 -4.6168 -2.1792", "N -1.3750 -1.9697 -0.7264", "N -4.8211 -4.4109 -0.7264", "N 1.0184 -2.1756 -2.1792", "N 1.4094 -6.3806 -2.1792", "N -5.2121 -0.2059 -0.7264"], "static_permittivity_in_r2SCAN_xx_yy_zz": [7.7, 7.7, 7.7], "supercells": {"small": {"atoms": 84, "nearest_image_Å": 9.6}, "main": {"atoms": 168, "nearest_image_Å": 13.2, "matrix": [[0, 2, 1], [0, 1, -1], [-4, -1, 0]], "k_point": [0.105, -0.188, -0.292]}, "large": {"atoms": 336, "nearest_image_Å": 16.3}}}, "notes_on_the_results": {"notes_with_values_in_HSE06_unless_they_name_another_method": ["Zr_Si(-2) has more electrons than such parts usually hold, near the conduction band, so some may be the host's own."]}, "run_times": ["search of many r²SCAN relaxations, four at a time, in the small cell, 9 runs (84 atoms): 319 to 1,607 s each on 16 vCPUs (AMD EPYC).", "r²SCAN relaxation, in the main cell, 42 runs: 28 to 254 s each on 8 vCPUs (AMD EPYC, Intel Xeon).", "HSE06 band edges, in the primitive cell (14 atoms): 13 s on 32 vCPUs (AMD EPYC).", "r²SCAN band edges, in the primitive cell, 2 runs (14 atoms): 4 to 16 s each on 32 vCPUs (AMD EPYC).", "HSE06 relaxation, in the main cell, 17 runs: 5 to 13 s each on one H100.", "r²SCAN relaxation, in the large cell: 35 s on 32 vCPUs (AMD EPYC).", "r²SCAN relaxation, in the large cell, 5 runs: 5 to 8 s each on one H100.", "PBE0 relaxation, in the main cell, 7 runs: 5 to 9 s each on one H100.", "PBE0 band edges, in the primitive cell (14 atoms): 11 s on 32 vCPUs (AMD EPYC)."]}